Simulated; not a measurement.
{"film": "amorphous In–Zn oxide (In:Zn = 1:1)", "defect": "one or two trapped holes", "series": "Trapped holes in amorphous In–Zn oxide (In:Zn = 1:1), from site to site", "method": "Plane-wave PAW DFT in our DFT code, at the one k-point (¼, ¼, ¼) and at the film's own fixed lattice. r²SCAN found the structures, with the middle of a smooth cutoff at 330 eV in the searches and then at 540 eV. HSE06, DD-PBE0 and HISS are single points at those structures, at 510 eV. DD-PBE0 has 1/ε∞ = 0.248 of exact exchange, by the film's calculated ε∞, and HISS is a double range-separated hybrid. An even number of electrons was relaxed without spin, and then tested for a lower magnetic state in r²SCAN, but not in the hybrids. \"HSE06, relaxed\" is no single point, but has each structure converged again in HSE06. At each charge DFT relaxed starting structures about the site. Where a first round of those gave a form of the wanted sort, with an even number of electrons, a learned potential proposed more. The lowest form of that sort was taken, which needn't be the lowest in the cell. Where hops were searched, it then settled, step by step, into any lower minimum that it reaches with its charge kept, either over less than 0.2 eV or, if that minimum is no hop away, by a way no higher than its lowest hop. The film wasn't annealed about it. No atom comes or goes, and charge 0 is the perfect film. At +2 two O are bonded, as a peroxide. The first starts lay within about 3.5 Å of the chosen O, and were followed wherever they relaxed to. At +1 one hole is trapped, within 4.2 Å of the chosen O, and may lie on other atoms. A single hole counts as trapped if two atoms have at least 0.45 of its spin in r²SCAN, by Hirshfeld's moments. r²SCAN tends to spread a hole, and to distort the film too little about it. It may find none where a hybrid would, and the hybrids' single points may bind one too weakly. That, or a missed form, would make the correlation energy U too low. So a hole was also relaxed in HSE06 directly, with the metals pushed back from one O near the defect, and the spin set there. It began from r²SCAN's lowest minimum, or from the form with no hole, and r²SCAN's starts may include its result. In \"HSE06, relaxed\", levels and comparisons between sites take the lower of the two forms, unless that hole went over 4.2 Å away. Where it's over 0.1 eV the lower, those comparisons leave out the other methods' values that involve this charge, as a film's means always do. They leave out those values in every method where HSE06's hole didn't stay at the defect, and r²SCAN's lies over 0.2 eV above one that spread or went elsewhere. A formation energy has the Fermi level at the same method's conduction edge and has Kumagai and Oba's correction for a charge's images. A level (q/q′) is the Fermi level at which those charges' lowest forms tie. Unless they say otherwise, levels are counted from the same method's conduction edge in the perfect cell, with its atoms at rest, so a positive one is in the band. The valence edge is that cell's highest filled level, and a level under it means that the holes would rather be in the band. Two charges' forms may lie at different places, and what is calculated from both then includes the energy of that move. The edges are from a 2×2×2 mesh through Γ. Electrons that spread over more than a quarter of the atoms are the band's, and give no value. Atoms' charges and spins, lengths and harmonic wavenumbers are r²SCAN's, the last with all but the defect's own atoms held. A free energy adds the ideal gases, those atoms' modes and an O₂'s spin states, less the chosen O's three modes for each O of the film that those atoms include or replace, and no other change in the film's vibrations or edges. To see whether the glass itself had relaxed, each of r²SCAN's forms was undone and relaxed, which can miss a gain. A form one hop away wasn't, and may include one. It's the end of a hop that was recorded, and others may end lower. In, Ga and Zn count as bonded to O, F or N within 2.65, 2.35 and 2.5 Å, and to Cl within 0.35 more. Two anions are bonded within 2.1 Å, or 2.3 with Cl. A metal's count of O leaves out an added O₂. Its bond to O is broken or made if it passes that length by 0.15 Å on both sides. Coordinates are in Å from the middle of the defect's anions, or from the O that has most of a lone hole, as are a form's distances to the chosen site and to other forms. The film's change leaves out any atom that is added or taken out, with its bonds.", "film's_making": "The film is modelled by 7 cubic, periodic and stoichiometric cells of 162 atoms, with no surface and no hydrogen of their own. A learned potential cooled each from a melt, at 10 K/ps from 1,900 to 700 K, at no pressure. 5 more of this film's cells were dropped for beginning to crystallise. r²SCAN relaxed the cells to zero pressure, though a cube keeps a shear stress of about 1 GPa, and aged them: it put a vacancy (neutral, and +2) or a proton at each O, or a hydride beside each metal atom, relaxed, undid that and relaxed again, and kept any form that was over 0.04 eV lower with no O–O or metal–metal bond. A wider search can still find lower ones. A sputtered or ALD film isn't made so, and its structure may differ.", "known_errors": "At 30 sites of ten such defects in three compositions, r²SCAN's search was repeated with up to twice the starts and other random shakes. Of their 55 forms, 51 kept their energy within 0.05 eV. The other four differed by 0.3 to 0.5 eV (20 to 35% of r²SCAN's mean gap), two each way, so a search can miss a lower form. In cells four times as large, relaxed again in r²SCAN at the lower cutoff and with no new search, 55 formation energies moved by 0.13 eV, and 39 levels by 0.12 (root mean squares; both about 9% of that gap). Those of charged added O, of two holes and of two trapped electrons moved by up to 0.5. One lone hole spread further there. At the same structures, 16 r²SCAN levels differed in VASP by 0.04 eV, and 47 formation energies by 0.08 (root mean squares; 3 and 6% of that gap). From each method's conduction edge, 27 two-electron levels of added O, and of N, F or Cl in an O's place, lay on average 0.60 eV higher in r²SCAN than in the RPA with G₀W₀'s edge, and 0.42 higher in HSE06 (20 and 14% of G₀W₀'s gap). DD-PBE0's and HISS's differed from the RPA's by 2 and 4% of it (root mean squares).", "lab_check": "No energy or level of this defect in an amorphous film was compared with a measurement, so those and their trends with composition are unchecked. We found no sound measured energy of a peroxide of In, Ga or Zn. In crystals, the enthalpies of making Li₂O₂, SrO₂ and BaO₂ from their metals' oxides and O₂ were compared with measured ones, at 298 K and with r²SCAN's harmonic modes. HSE06's were too high by 0.29 eV for each added O (a root mean square; 49% of their size), which misses our bar of 0.2 eV, DD-PBE0's by 49%, HISS's by 41% and r²SCAN's by 27%. HSE06's changes between metals were off by 17% of the measured changes, within our bar of 50%. In crystalline β-Ga₂O₃ a spin resonance is put down to a hole that traps itself on one O, though that is disputed. r²SCAN's search found none there, which is a miss. HSE06's direct relaxation was added after that, and so doesn't count, but traps one, with its level 0.14 eV (3% of the gap) over the valence edge. HSE06's gap of amorphous InGaZnO₄ is 21% under measured ones, and DD-PBE0's and HISS's are 8 to 9% over.", "cell": {"atoms": "In36 Zn36 O90", "side_Å": 12.82, "film's_density_g/cm³": 6.32}, "site": "cell 1, site 129, an O that was chosen for having the largest share of its cell's highest filled level in r²SCAN", "that_O_in_the_perfect_film": {"its_metals_(and_how_many_O_each_has)": "Zn at 1.97 Å (4 O), Zn at 2.05 Å (5 O), In at 2.15 Å (6 O), In at 2.19 Å (6 O)", "Bader_charge_e": -1.3, "electron's_potential_energy_over_the_mean_at_O_eV": 0.37, "atoms_within_3.5_Å_of_it_xyz": "O 0.00 0.00 0.00; Zn -0.26 0.90 -1.73; Zn 0.29 -1.91 0.69; In 2.07 0.55 0.28; In -0.76 1.67 1.20; O 1.68 -1.02 1.86; Zn -2.45 -1.18 -0.06; O -1.13 -2.43 -0.58; O -2.54 0.56 1.00; O 1.58 1.72 -1.55; O 1.28 2.34 1.17; O -1.08 2.61 -0.86; O -0.63 0.43 3.17; O -0.64 -0.27 -3.21; Zn -0.76 -2.23 -2.48"}, "cell's_gap_eV": {"r²SCAN": 1.0, "HSE06": 2.09, "DD-PBE0": 2.76, "HISS": 2.97, "HSE06, relaxed": 2.17}, "calculated_static_permittivity_in_the_correction": 14.6, "charges": [{"charge": "+2", "starting_structures": "43, of which 1 shared their charge with a band, or had no bond to hold it", "it_is": "a peroxide ion", "bonds": ["O–O at 1.495 Å"], "its_anions": [{"atom": "O", "its_metals_(and_how_many_O_each_has)": "In at 2.15 Å (6 O), In at 2.36 Å (6 O)", "Bader_charge_e": -0.7}, {"atom": "O", "its_metals_(and_how_many_O_each_has)": "Zn at 1.92 Å (4 O), Zn at 2.06 Å (4 O)", "Bader_charge_e": -0.69}], "from_the_chosen_site_Å": 3.7, "film's_change": {"furthest_move": "In by 1.52 Å", "move_over_0.5_Å": "2 In, 4 O and 5 Zn", "bonds_broken": "5 In–O and 6 Zn–O", "bonds_made": "5 In–O and 5 Zn–O"}, "atoms_within_3.5_Å_xyz": "O 0.32 -0.57 -0.36; O -0.32 0.57 0.36; Zn -1.96 1.11 -0.47; Zn -1.24 -0.37 1.94; In 2.34 0.06 -0.71; In -0.09 -1.22 -2.60; O 0.45 -0.93 2.79; O 1.68 2.10 -1.50; O -2.91 -0.50 0.92; O 2.85 1.08 1.09; O -1.69 -2.23 -1.68; O 1.89 -0.48 -2.74; Zn 2.32 -0.13 2.55", "its_own_atoms'_wavenumbers_cm⁻¹": [853, 464, 419, 341, 249, 167], "formation_energy_eV": {"r²SCAN": 1.8, "HSE06": 2.01, "DD-PBE0": 2.61, "HISS": 2.87, "HSE06, relaxed": 2.08}, "of_which_the_images'_correction_in_r²SCAN_eV": 0.31}, {"charge": "+1", "starting_structures": "11, of which 10 spread the hole over many atoms", "atoms_with_at_least_0.1_of_the_hole's_spin": [{"atom": "O", "its_metals_(and_how_many_O_each_has)": "Zn at 1.94 Å (4 O), Zn at 2.02 Å (4 O), Zn at 2.04 Å (5 O)", "Bader_charge_e": -0.99, "spin": 0.5}, {"atom": "O", "its_metals_(and_how_many_O_each_has)": "Zn at 1.98 Å (4 O), In at 2.14 Å (6 O), In at 2.16 Å (6 O)", "Bader_charge_e": -1.21, "spin": 0.13, "from_the_first_Å": 2.62}], "from_the_chosen_site_Å": 2.92, "film's_change": {"furthest_move": "In by 1.34 Å", "move_over_0.5_Å": "1 In, 4 Zn and 3 O", "bonds_broken": "4 In–O and 5 Zn–O", "bonds_made": "5 In–O and 5 Zn–O"}, "atoms_within_3.5_Å_xyz": "O 0.00 0.00 0.00; Zn -0.78 -0.47 -1.71; Zn -0.58 -1.77 0.77; Zn -0.37 1.09 1.68; O 0.67 -1.82 -1.76; O -0.91 -0.66 2.51; O -1.08 1.39 -2.23; O -2.00 1.84 0.91; O 1.53 1.50 2.05; In 0.90 2.08 -2.10; O 1.07 -2.47 1.64; Zn 2.84 1.29 0.64; O -2.24 -2.30 -0.10; O 3.44 -0.50 -0.02", "formation_energy_eV": {"r²SCAN": 1.22, "HSE06": 1.63, "DD-PBE0": 1.94, "HISS": 2.05, "HSE06, relaxed": 1.56}, "of_which_the_images'_correction_in_r²SCAN_eV": 0.04, "the_hole_as_it_relaxed_in_HSE06_directly,_with_that_method's_lengths_and_spins": {"atoms_with_at_least_0.1_of_the_hole's_spin": [{"atom": "O", "its_metals_(and_how_many_O_each_has)": "Zn at 2.00 Å (4 O), Zn at 2.14 Å (5 O), In at 2.27 Å (6 O), In at 2.34 Å (6 O)", "spin": 0.54}, {"atom": "O", "its_metals_(and_how_many_O_each_has)": "Zn at 1.95 Å (4 O), Zn at 1.96 Å (5 O), Zn at 1.97 Å (4 O), Zn at 2.06 Å (4 O)", "spin": 0.25, "from_the_first_Å": 2.45}], "from_the_chosen_site_Å": 0.1, "from_the_other_charges'_forms_Å": {"+2": 3.7}, "film's_change": {"furthest_move": "Zn by 0.54 Å", "move_over_0.5_Å": "1 Zn", "bonds_broken": "1 In–O and 2 Zn–O", "bonds_made": "1 In–O and 1 Zn–O"}, "formation_energy_eV": {"HSE06, relaxed": 1.89}}}], "between_the_charges'_forms_in_r²SCAN_Å": {"+2 and +1": 2.0}, "levels_from_the_conduction_edge_eV": {"(+2/0)": {"r²SCAN": -0.9, "HSE06": -1.0, "DD-PBE0": -1.3, "HISS": -1.44, "HSE06, relaxed": -1.04}, "(+2/+1)": {"r²SCAN": -0.58, "HSE06": -0.38, "DD-PBE0": -0.67, "HISS": -0.82, "HSE06, relaxed": -0.52}, "(+1/0)": {"r²SCAN": -1.22, "HSE06": -1.63, "DD-PBE0": -1.94, "HISS": -2.05, "HSE06, relaxed": -1.56}}, "those_levels_over_the_valence_edge_eV": {"(+2/0)": {"r²SCAN": 0.1, "HSE06": 1.09, "DD-PBE0": 1.46, "HISS": 1.54, "HSE06, relaxed": 1.13}, "(+2/+1)": {"r²SCAN": 0.42, "HSE06": 1.72, "DD-PBE0": 2.09, "HISS": 2.15, "HSE06, relaxed": 1.65}, "(+1/0)": {"r²SCAN": -0.22, "HSE06": 0.46, "DD-PBE0": 0.82, "HISS": 0.92, "HSE06, relaxed": 0.61}}, "correlation_energy_U,_the_second_electron's_level_less_the_first's_eV": {"r²SCAN": -0.64, "HSE06": -1.26, "DD-PBE0": -1.26, "HISS": -1.23, "HSE06, relaxed": -1.03}, "notes": ["At charge +2, the film doesn't go back once the defect is undone, but in r²SCAN stays 0.26 eV over where it began.", "At charge +1, the film doesn't go back once the defect is undone, but in r²SCAN stays 0.29 eV over where it began.", "At charge +1, r²SCAN's search also reached a form that is 0.16 eV lower, but isn't counted, as it spreads its hole over many atoms.", "In r²SCAN the level (+1/0) is under the valence edge, so that charge's holes would rather be in the band."], "note_on_the_runs": "A run of rough relaxations has up to four, with the time of all and the steps of the longest.", "run_times": ["rough r²SCAN relaxations of a search, in our DFT code, 30 runs (162 atoms): 157 to 1,571 s each on 4 vCPUs (AMD EPYC, Intel Xeon).", "relaxations with a learned potential, and not DFT (162 atoms): 6 s on one shared H100.", "r²SCAN relaxation and single point, in our DFT code, 4 runs (162 atoms): 268 to 325 s each on 8 vCPUs (AMD EPYC, Intel Xeon).", "single points in HSE06, DD-PBE0, HISS, with the search for lower states, in our DFT code, 2 runs (162 atoms): 83 to 179 s each on one H100.", "HSE06 relaxation and single point, in our DFT code, 3 runs (162 atoms): 22 to 65 s each on one H100.", "r²SCAN force constants by finite differences, in our DFT code, 2 runs (162 atoms): 201 to 531 s each on 8 vCPUs (AMD EPYC, Intel Xeon).", "r²SCAN relaxation and single point, in our DFT code (162 atoms): 11 s on one H200.", "rough r²SCAN relaxations of a search, in our DFT code (162 atoms): 13 s on one H200.", "single points in HSE06, DD-PBE0, HISS, with the search for lower states, in our DFT code (162 atoms): 38 s on one H200.", "HSE06 relaxation and single point, in our DFT code (162 atoms): 19 s on one H200.", "single points in r²SCAN, HSE06, DD-PBE0, HISS, with the search for lower states, in our DFT code (162 atoms): 113 s on one H200.", "single points in HSE06, with the search for lower states, in our DFT code (162 atoms): 45 s on one H200."]}